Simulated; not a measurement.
{"material": "amorphous ZnSnO₃", "defect": "Al in place of Zn", "method": "These results are calculated by density functional theory, in the hybrid HSE06 unless a key names another functional. The film is modelled by 6 periodic cells, with no surface, which were chosen from 8 for a low energy and a wide gap. First the learned potential PET-MAD-S 1.6 quenched them from the melt at about 60 K/ps, with springs to keep hot anions from pairing. r²SCAN then aged each by keeping whichever of over 100 local disturbances lowered it, and r²SCAN+rVV10 relaxed it to zero stress. Plain r²SCAN then relaxed its atoms once more. Each site is a random Zn atom of a cell. The film only relaxes about the defect, and isn't melted or annealed with it, so an impurity that was there during growth may be bonded otherwise. Our plane-wave PAW DFT code relaxed each charge at fixed volume and spin, first in r²SCAN (500 eV) from distorted starts and from the neighbouring charges' structures, and then in HSE06 (450 eV) from the best of those, at the k-point (¼, ¼, ¼), with Γ too for the band edges. Spin–orbit coupling and zero-point motion are left out. Charged cells have Kumagai and Oba's correction, and vertical levels that of Gake et al., both in our own code, with the film's dielectric constants from perturbation theory in r²SCAN, at Γ in one to three of its cells.", "known_error": "In our tests, mostly on vacancies, H and main-group guests in oxides and nitrides, a site's thermodynamic level in HSE06 moved by 0.05 eV in VASP at the same structures (root mean square), by 0.2 in a cell four times as large, and by 0.2 with 60% more starts, which moved a mean of six sites by 0.1. Most hardly moved, and a few by 1 eV or more. Those starts moved HSE06's vertical levels by 0.4 eV, and formation energies in both HSE06 and r²SCAN by 0.2, apart from two sites in Si₃N₄. Where we compared them, HSE06's gaps of such cells lay from about 1.5 eV under measured ones (SiO₂ and AlN) to about 1 over (Nb₂O₅), so whether a level near an edge is in a real film's gap isn't settled.", "check_against_measurements": "In HSE06, eleven vertical levels in amorphous oxides were 0.9 eV from measured absorption, photoemission and detrapping energies (root mean square), which misses our bar of 0.6, though an absorption also has the attraction that these leave out. The error in a change was 1.2 eV, against 2.1 for predicting none. HSE06's thermodynamic levels in two silicate glasses failed against redox potentials in melts: under 80% of pairs were in order, and changes were worse than predicting none. A melt compensates each charge and these cells don't, and the errors follow the defect's charge, by about 1 eV for each unit.", "definitions": "A level is the Fermi level at which two relaxed charges are equal in energy, whatever barrier lies between them. A vertical level keeps the atoms of its first charge, and has no attraction between electron and hole. Each method's edges are its own highest filled and lowest empty levels of the same cell with nothing added. They can be tail states, and they and the film's own traps can lie on the miscoordinated atoms that a fast quench leaves. U is the level at which a charge gains an electron less that at which it loses one. It is given only at sites where every carrier is on or beside the defect, and the spin on the Al changes in both steps with no bond between anions made or broken, so its mean needn't be the difference of the mean levels. A carrier counts as spread if under about half of it lies in a sphere of 15 atoms' volume. So small a cell can't hold a shallow, hydrogen-like state. A state with no unpaired electron is spin-restricted. Each method has its own state of each charge, which is the lowest that it found, except that one with a spread carrier has to be 0.7 eV lower to count, and one with a carrier trapped elsewhere 0.5 eV. Charges that weren't tried can be lower, as the film itself can trap further carriers. A bond is any contact within 0.45 Å of the covalent radii's sum that no third atom bridges at over 80°. Formation energies have the Fermi level at the method's own valence edge, and exchange atoms with fcc Al and hcp Zn. They leave out what the glass itself gained, where undoing the defect shows a gain. If the Al held all the change, its formal valence would be the charge plus 2. An atom's spin or share is that in its Voronoi cell.", "charges_tried": ["+1", "0"], "site": "4 of 6", "place_angstrom": [5.85, 10.46, 8.57], "bonds_of_the_Zn_that_was_there_in_r2scan": "O at 1.88, O at 1.89, O at 2.16, O at 2.28 Å", "the_host_cells_atoms_by_number_of_bonds_in_r2scan": {"O": {"2": 1, "3": 41, "4": 21}, "Sn": {"5": 6, "6": 15}, "Zn": {"3": 2, "4": 13, "5": 5, "6": 1}}, "structure_before_relaxing_made_from_the_r2scan_host": {"lattice_angstrom": [[10.878, 0.006, -0.156], [0.005, 10.866, -0.196], [-0.155, -0.196, 11.021]], "positions_angstrom": {"O1": [0.79, 6.66, 10.83], "O2": [1.73, 5.79, 3.19], "O3": [7.21, 0.14, 10.57], "O4": [5.81, 7.88, 1.13], "O5": [3.27, 4.72, 0.95], "O6": [8.1, 3.41, 1.06], "O7": [7.41, 4.2, 3.84], "O8": [0.83, 9.95, 6.44], "O9": [6.06, 5.36, 0.5], "O10": [10.7, 8.04, 2.7], "O11": [5.82, 1.5, 4.81], "O12": [10.4, 9.46, -0.04], "O13": [7.5, 3.48, 9.47], "O14": [6.75, 4.44, 6.76], "O15": [9.87, 5.52, 4.72], "O16": [2.96, 7.8, 2.01], "O17": [8.99, 9.56, 7.73], "O18": [9.81, 4.6, 7.81], "O19": [7.84, 8.43, 10.53], "O20": [10.19, 10.76, 4.23], "O21": [3.3, 8.38, 7.54], "O22": [1.54, 9.89, 9.2], "O23": [3.86, 0.44, 8.86], "O24": [8.97, 5.85, 9.97], "O25": [3.76, -0.02, 6.11], "O26": [9.73, 0.83, 9.32], "O27": [2.49, 2.2, 0.4], "O28": [3.95, 6.12, 5.53], "O29": [7.35, 7.23, 4.54], "O30": [10.14, 4.3, 2.32], "O31": [4.91, 6.12, 2.88], "O32": [1.84, 1.92, 5.36], "O33": [6.5, 1.12, 7.86], "O34": [8.63, 6.58, 1.6], "O35": [1.5, 3.01, 2.9], "O36": [5.41, 2.82, 1.73], "O37": [4.01, 3.56, 3.97], "O38": [3.8, 2.98, 6.84], "O39": [7.75, 9.29, 2.17], "O40": [5.23, 10.65, 1.62], "O41": [3.5, 1.09, 3.16], "O42": [1.72, 4.1, 8.83], "O43": [4.67, 3.0, 9.84], "O44": [4.52, 8.79, 3.88], "O45": [7.25, 10.03, 5.17], "O46": [1.22, 1.34, 7.93], "O47": [6.4, 6.35, 9.11], "O48": [6.02, 8.67, 7.16], "O49": [8.35, 6.66, 7.02], "O50": [9.0, 1.54, 6.76], "O51": [5.23, 9.17, 9.79], "O52": [10.28, 2.73, 4.35], "O53": [3.89, 5.8, 8.02], "O54": [3.52, 7.13, 10.26], "O55": [10.76, 1.19, 1.8], "O56": [1.66, 10.2, 3.4], "O57": [9.75, 8.15, 5.33], "O58": [1.45, 4.71, 5.99], "O59": [1.88, 7.72, 5.15], "O60": [2.55, 10.08, 0.68], "O61": [0.76, 6.72, 7.92], "O62": [7.9, 1.26, 2.95], "O63": [10.71, 3.93, 10.73], "Sn64": [6.34, 3.48, 0.01], "Sn65": [9.3, 4.96, 0.64], "Sn66": [7.91, 8.45, 6.25], "Sn67": [0.55, 4.47, 4.11], "Sn68": [7.85, 5.16, 8.32], "Sn69": [3.32, 6.93, 3.86], "Sn70": [8.88, 9.98, 9.74], "Sn71": [2.45, 6.61, 6.84], "Sn72": [6.51, 9.68, 0.46], "Sn73": [4.84, 7.52, 8.68], "Sn74": [3.37, 2.98, 2.11], "Sn75": [4.36, 6.45, 0.9], "Sn76": [10.35, 0.28, 7.44], "Sn77": [3.89, 1.79, 5.08], "Sn78": [1.74, 3.07, 7.1], "Sn79": [3.5, 9.91, 2.43], "Sn80": [8.72, 3.0, 3.04], "Sn81": [0.16, 5.34, 9.41], "Sn82": [0.42, 9.03, 4.6], "Sn83": [2.56, 10.3, 7.49], "Sn84": [0.66, 1.23, 3.84], "Zn85": [7.7, 5.4, 5.32], "Zn86": [4.86, 2.05, 8.22], "Zn87": [1.83, 8.23, 10.15], "Zn88": [8.21, 1.94, 8.58], "Zn89": [8.4, 10.45, 3.55], "Zn90": [10.22, 6.28, 6.47], "Zn91": [2.9, 3.63, 10.24], "Zn92": [9.32, 8.44, 1.23], "Zn93": [9.17, 6.95, 3.56], "Zn94": [4.89, 4.78, 6.7], "Zn95": [0.6, 2.69, 0.96], "Zn96": [7.25, 1.08, 6.02], "Zn97": [5.64, 4.38, 3.31], "Zn98": [5.23, 9.6, 5.56], "Zn99": [7.25, 6.86, -0.06], "Zn100": [0.74, 10.53, 1.01], "Zn101": [2.76, 0.31, 10.47], "Zn102": [5.98, 1.25, 2.86], "Zn103": [1.1, 6.97, 1.72], "Zn104": [6.34, 7.88, 3.04], "Al105": [5.85, 10.46, 8.57]}}, "gap_in_hse06_ev": 2.5, "gap_in_r2scan_ev": 1.29, "levels": [{"charges": "+1/0", "above_valence_edge_in_hse06_ev": null, "below_conduction_edge_in_hse06_ev": null, "notes_on_hse06": ["Here there is no value, as a carrier is spread over the cell at charge 0."]}], "states_in_hse06": [{"charge": "+1", "unpaired_electrons": 0, "lowest_of_the_charges_tried_at_fermi_levels": "throughout the gap", "formation_energy_in_r2scan_ev": -5.08, "correction_included_in_hse06_ev": 0.1, "bonds_of_the_added_Al": "O at 1.82, O at 1.83, O at 1.90, O at 1.91, O at 1.96 Å", "unpaired_electrons_tried_in_either_method": [0], "starts": {"HSE06": 1, "r²SCAN": 6}, "largest_force_ev_per_angstrom": 0.046, "relaxed_positions_of_atoms_that_moved_over_0.15_angstrom": {"O3": [7.05, -0.04, 10.22], "O23": [4.07, 0.26, 8.85], "O33": [6.46, 0.95, 7.86], "O48": [6.11, 9.02, 7.26], "Sn73": [4.72, 7.43, 8.77], "Zn98": [5.3, 9.75, 5.48]}}, {"charge": "0", "unpaired_electrons": 1, "carriers": "some spread over the cell", "bonds_of_the_added_Al": "O at 1.81, O at 1.82, O at 1.90, O at 1.91, O at 1.95 Å", "atoms_with_most_spin": [{"atom": "Sn78", "spin": 0.05, "from_the_added_atom_angstrom": 5.7, "bonds": "O at 1.99, O at 2.01, O at 2.01, O at 2.08, O at 2.10 Å"}], "unpaired_electrons_tried_in_either_method": [1], "starts": {"HSE06": 2, "r²SCAN": 10}, "largest_force_ev_per_angstrom": 0.024, "relaxed_positions_of_atoms_that_moved_over_0.15_angstrom": {"O3": [7.06, -0.03, 10.22], "O23": [4.08, 0.26, 8.85], "O33": [6.46, 0.95, 7.87], "O48": [6.1, 9.01, 7.28], "Sn73": [4.73, 7.44, 8.76], "Zn98": [5.29, 9.72, 5.5]}}]}